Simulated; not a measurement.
{"formula": "CaFe4P12", "space_group": "Im-3", "property": "electric field gradients and quadrupole couplings", "method": {"name": "r²SCAN", "program": "dft", "known_error": "In our tests on 74 crystals, none a known magnet or with a U, 83 quadrupole couplings lay typically 10% from the measured ones, but small ones can be far off, and in four salts with nearly degenerate d orbitals Fe's Mössbauer splittings were mostly 1.6 to 3 times too large."}, "notes": ["The gradients are for atoms at rest. Vzz is the tensor's principal value of largest size.", "The gradients are those of the magnetic state, whose order, uneven filling of the orbitals or slight distortion can give a site a gradient or an asymmetry that the structure's symmetry forbids. Where it makes a site's atoms differ, the largest is given.", "The remaining notes are on the crystal's structure and ground state.", "r²SCAN puts the magnetic metals Cr, Fe and Co too low in energy beside many of their compounds, so one that has been made can seem unstable, most of all where that element is among its competing phases."], "caution": "Some of these results are doubtful; see the notes after them.", "values": {"sites": {"Ca": {"Vzz_1e21_V_per_m2": 0.0}, "Fe": {"Vzz_1e21_V_per_m2": 4.43, "asymmetry": 0.0, "Vzz_axis": "along ⟨111⟩"}, "P": {"Vzz_1e21_V_per_m2": -5.47, "asymmetry": 0.71}}}, "structure": {"cell": {"a": 7.782}, "sites": [["Ca", "2a", 0, 0, 0], ["Fe", "8c", 0.25, 0.25, 0.25], ["P", "24g", 0, 0.1489, 0.3529]], "relaxed_in": "r²SCAN", "starting_structure": "a calculated one from the Alexandria database"}, "ground_state": {"method": "r²SCAN", "program": "dft", "energy_above_hull_meV_per_atom": 30, "magnetic_order": "ferromagnetic"}, "notes_on_the_results": {"notes": ["Among the atoms of Fe, Vzz lies along 4 different directions.", "By Löwdin's projections, Fe's d orbitals hold 7.07 electrons, and dxy + dx²−y² − (dxz + dyz)/2 − dz² is +0.04, with z along the axis of Vzz. These counts move charge from anions to cations, so they compare only between sites with like neighbours, and to about 0.03 electron. A positive imbalance makes Vzz more positive, but uneven p orbitals, which aren't counted, often outweigh it.", "At P, a coarser mesh of k-points may change the gradient by up to a quarter, or by 0.04 × 10²¹ V/m² where it is small.", "The remaining notes are on the crystal's structure and ground state.", "DFT often gives a metal weak moments that the real one lacks, so this one's may not be real."]}, "run_times": {"this_property": ["r²SCAN single point with electric field gradients, 2 runs (17 atoms, spin-polarised): 19 s (8×8×8 k-mesh) and 27 s (864 k-points) on 16 vCPUs (AMD EPYC).", "r²SCAN single point (17 atoms, 8×8×8 k-mesh, spin-polarised): 24 s on 16 vCPUs (AMD EPYC).", "Together these used 19 vCPU-minutes."]}}